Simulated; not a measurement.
{"formula": "Rb2NiCrSe4", "space_group": "Fddd", "property": "orbital make-up of the electronic states", "method": {"name": "r²SCAN+rVV10, with Löwdin's projections of the states", "program": "our DFT code", "known_error": "In our tests on 61 crystals, our DFT code and VASP agreed within 0.05 eV on a centre and 1 point on a share nine times in ten, but another choice of orbitals often changes a share by 10 to 60% of itself, and typically moves a centre by 0.1 eV, or by 0.3 for an early metal's d and 0.7 for a metal's p."}, "notes": ["Our DFT code projects the states on free atoms' orbitals, made orthogonal by Löwdin's method, and our own script averages over energy, so counts and shares are approximate.", "A shell's centre is the mean energy of the middle 80% of its filled states, over all its element's atoms, and its marks are the means around their 10% and 90% points. Its count includes its share of the bonds, so a formally empty shell has one too.", "Energies are from the valence-band top, and states are counted down to −12 eV, or −17 for Rb 4p, Cr 3d and Se 4p. A shell may have gaps between its marks, so its centre is a mean and needn't be a level. Weight in a distant band can pull a mark far out, and the centre too.", "The shares of the highest filled and the lowest empty state are means over any states that are degenerate with them. Those within 0.3 eV can differ, since a flatter band nearby can outweigh that state.", "The rest of the states lies in shells that aren't named, such as most elements' outer s, or in no orbital, as between the atoms. Most metals' empty p shells aren't projected on, so their neighbours' counts and shares take in part of that weight.", "These states are calculated without spin–orbit coupling, which would split Rb 4p and Se 4p.", "The remaining notes are on the crystal's structure and ground state.", "r²SCAN's large moments can open a gap in a chalcogenide or pnictide of Fe, Co or Ni that is really a metal, as FeSe is, though a real gap may also be over twice as wide.", "r²SCAN+rVV10 can choose the wrong magnetic order, or give one to a crystal that really has none."], "caution": "The crystal's structure or ground state is in some doubt; see the notes after the results.", "structure": {"origin_choice": 2, "cell": {"a": 5.56, "b": 13.695, "c": 23.934}, "sites": [["Rb", "16g", 0.125, 0.125, 0.4445], ["Ni", "8a", 0.125, 0.125, 0.125], ["Cr", "8b", 0.125, 0.125, 0.625], ["Se", "32h", 0.1177, 0.2793, 0.9305]], "relaxed_in": "r²SCAN+rVV10", "starting_structure": "a calculated one from the Alexandria database"}, "values": {"filled_shells": {"Rb 4p": {"electrons_per_atom": 6.0, "centre_eV": -11.0, "lower_mark_eV": -11.1, "upper_mark_eV": -10.9}, "Ni 3d": {"electrons_per_atom": 8.6, "centre_eV": -2.45, "lower_mark_eV": -4.0, "upper_mark_eV": -0.7}, "Cr 3d": {"electrons_per_atom": 5.0, "centre_eV": -2.45, "lower_mark_eV": -5.0, "upper_mark_eV": -0.6}, "Se 4p": {"electrons_per_atom": 4.7, "centre_eV": -2.6, "lower_mark_eV": -4.2, "upper_mark_eV": -0.6}}, "shares_within_0.3_eV_of_the_valence_band_top_percent": {"Se 4p": 56, "Ni 3d": 20, "Cr 3d": 20, "the rest": 4}, "shares_within_0.3_eV_of_the_conduction_band_bottom_percent": {"Ni 3d": 43, "Se 4p": 32, "Cr 3d": 21, "the rest": 5}, "shares_of_the_highest_filled_state_percent": {"Se 4p": 56, "Cr 3d": 27, "Ni 3d": 13, "the rest": 4}, "shares_of_the_lowest_empty_state_percent": {"Ni 3d": 36, "Se 4p": 29, "Cr 3d": 29, "the rest": 7}}, "ground_state": {"method": "r²SCAN+rVV10", "program": "our DFT code", "energy_above_hull_meV_per_atom": 77, "magnetic_order": "antiferromagnetic"}, "notes_on_the_results": {"notes": ["The highest energy at which Rb 4p holds most of the states is −10.85 eV, and the next band begins 5.80 eV above that.", "The remaining notes are on the crystal's structure and ground state.", "In its magnetic order, a distortion strains the crystal by up to 1.1% and shifts atoms by up to 0.09 Å, which is averaged out in the structure that is given."]}, "run_times": {"this_property": ["Our DFT code, r²SCAN+rVV10 single point with density of states (32 atoms, 45 k-points, 240-point k-mesh for the density of states, spin-polarised): 20 min on 16 vCPUs (Intel Xeon).", "Our DFT code, r²SCAN+rVV10 single point with density of states (32 atoms, 45 k-points, 240-point k-mesh for the density of states, spin-polarised): 29 min on 32 vCPUs (Intel Xeon).", "Our DFT code, r²SCAN+rVV10 single point with density of states, with its SCF unconverged (32 atoms, 45 k-points, 240-point k-mesh for the density of states, spin-polarised): 15 min on 16 vCPUs (Intel Xeon).", "Together these used 25 vCPU-hours."]}}